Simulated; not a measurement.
{"formula": "Y2Mg2Pd3", "space_group": "C2/m", "property": "optical response and colour of a metal", "method": {"name": "r²SCAN", "program": "dft", "known_error": "In our tests on 21 metals, its reflectance near 633 nm missed the measured one by 4 percentage points in the median, but by 19 to 28 in copper, TiN and AuAl₂, and in an earlier test by 38 in VN."}, "notes": ["The spectrum is that of independent particles, without local fields or spin–orbit coupling. The free electrons' damping isn't calculated, but taken as 0.1 eV. The transitions between bands are smeared by 0.1 eV, and their lifetimes, which would smooth peaks and dips, are left out.", "A reflectance is a flat surface's at normal incidence, and the colour is that of its mirror reflection in daylight. They and ε are means over polarisations. The film is free-standing and has that mean ε, and the sunlight is AM1.5G. The sphere is far smaller than the wavelength, and a value for a range is a mean over photon energy.", "The lowest plasmon is taken as the first energy at which ε₁ rises through zero with an ε₂ under 2, or under 5 if that zero is sharp. The strongest peak of energy loss can lie far higher. Over 8 eV ε₁ often grazes zero, so the plasmon can be many eV wide, and another zero could have counted. Its energy hasn't been tested against measurement."], "values": {"unscreened_plasma_energy_of_free_electrons_eV": 4.22, "least_unscreened_plasma_energy_over_polarisations_eV": 3.87, "polarisation_of_plasmon_and_onset": "in the direction in which the crystal conducts best", "lowest_plasmon_eV": 10.28, "interband_onset_eV": null, "reflectance_percent": {"450 nm": 45, "550 nm": 52, "633 nm": 62, "650 nm": 63}, "permittivity_at_633_nm": {"ε1": -7.4, "ε2": 11}, "interband_ε2": {"0.5 eV": 79, "0.75 eV": 55, "1 eV": 39, "1.25 eV": 24, "1.5 eV": 17, "2 eV": 10, "3 eV": 8.2, "5 eV": 6.0}, "plasmonic_quality_−ε1/ε2_at_633_nm": 0.7, "colour_CIELAB": {"L*": 78, "a*": 4, "b*": 8, "C*": 9}, "sunlight_absorbed_by_an_opaque_piece_percent": 37, "daylight_through_a_10_nm_film_percent": 40, "width_of_hyperbolic_range_eV": 0.0, "absorption_of_a_small_sphere_in_water_um2_per_um3": {"400 to 700 nm": 27, "700 to 1350 nm": 5.4}, "mean_interband_ε2_from_800_to_2500_nm": 40}, "structure": {"cell": {"a": 9.759, "b": 4.293, "c": 7.281, "beta": 106.55}, "sites": [["Y", "4i", 0.3713, 0, 0.1782], ["Mg", "4i", 0.1316, 0, 0.4224], ["Pd", "2a", 0, 0, 0], ["Pd", "4i", 0.3224, 0, 0.7739]], "relaxed_in": "r²SCAN", "starting_structure": "a calculated one from the Alexandria database"}, "ground_state": {"method": "r²SCAN", "program": "dft", "energy_above_hull_meV_per_atom": 51, "magnetic_order": "none"}, "notes_on_the_results": {"notes": ["The free electrons' plasma energy is 4.22 eV (4.6 nearly perpendicular to the ab plane, 4.2 along b and 3.9 at 6° from a). The plasmon is given for light polarised in the direction in which the crystal conducts best. That polarisation's ε₁ first rises through zero at 3.44 eV, but with an ε₂ of 8.0 that is too damped to count as a plasmon. The lowest zero that is sharp, or has little loss, is the plasmon at 10.28 eV.", "For light polarised in the direction in which the crystal conducts best, the ε₂ of the transitions between bands is already over 1 at 0.3 eV, the lowest energy that is looked at, so no onset is given. A clear window, in which it stays under 1 just above the plasmon, is looked for only where the plasmon lies under 5 eV.", "At 633 nm, by axis, ε is −10 + 8.4i along b, −7.8 + 13i at 34° from c and −3.9 + 9.9i at 51° from a. Depending on the polarisation, the reflectance runs from 52 to 71%, a contrast of 19 points.", "The absorption of a small sphere of it in water has no strong, clear peak between 0.5 and 5 eV, but rises to 83 μm² per μm³ by 5 eV. The sphere's plasmon needs ε₁ near −3.5 and a small ε₂.", "From 3.44 eV to 3.69 eV, ε₁ is negative for one polarisation and positive for another, and that is the widest of several such stretches. But to count as hyperbolic it has to be larger in size than ε₂ in both, and no such range is 0.05 eV wide. Within that stretch it comes nearest at 3.56 eV, where ε is −0.86 + 7.7i along a and 0.46 + 8.4i perpendicular to the ab plane."]}, "run_times": {"this_property": ["r²SCAN single point with independent-particle optics (7 atoms, 400 k-points, 200-point k-mesh for the optics, 117 bands, k·p interpolation between the k-points): 1.7 min on 4 vCPUs (AMD EPYC)."]}}